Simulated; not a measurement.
{"formula": "Rb2SrCr2O8", "space_group": "R-3m", "property": "electric field gradients and quadrupole couplings", "method": {"name": "r²SCAN", "program": "dft", "known_error": "In our tests on 74 crystals, 83 quadrupole couplings of various elements lay typically 10% from the measured ones, and within 25% four times in five, though small ones can be far off."}, "notes": ["The gradients are for atoms at rest. Vzz is the tensor's principal value of largest size. A coupling is the size of eQVzz/h, for the isotope's tabulated quadrupole moment Q (Stone, IAEA, INDC(NDS)-0833, 2021). A site's number counts its element's sites in the structure's order.", "The remaining notes are on the crystal's structure and ground state.", "In a chromate or an alkali metal's vanadate, the gap in r²SCAN can be too wide, as four were by 15 to 23% in our tests."], "values": {"sites": {"Rb": {"Vzz_1e21_V_per_m2": -4.64, "asymmetry": 0.0, "Vzz_axis": "along c (towards a neighbouring O)", "isotope": "87Rb", "quadrupole_coupling_size_MHz": 15.0, "highest_NQR_line_MHz": 7.49}, "Sr": {"Vzz_1e21_V_per_m2": -10.4, "asymmetry": 0.0, "isotope": "87Sr", "quadrupole_coupling_size_MHz": 76.5, "highest_NQR_line_MHz": 12.8}, "Cr": {"Vzz_1e21_V_per_m2": 0.75, "asymmetry": 0.0, "isotope": "53Cr", "quadrupole_coupling_size_MHz": 2.73, "highest_NQR_line_MHz": 1.37}, "O1": {"Vzz_1e21_V_per_m2": 2.28, "asymmetry": 0.0, "isotope": "17O", "quadrupole_coupling_size_MHz": 1.41, "highest_NQR_line_MHz": 0.423}, "O2": {"Vzz_1e21_V_per_m2": 3.33, "asymmetry": 0.13, "isotope": "17O", "quadrupole_coupling_size_MHz": 2.06, "highest_NQR_line_MHz": 0.616}}}, "structure": {"cell": {"a": 5.718, "c": 21.949}, "sites": [["Rb", "6c", 0, 0, 0.1984], ["Sr", "3a", 0, 0, 0], ["Cr", "6c", 0, 0, 0.3974], ["O", "6c", 0, 0, 0.3235], ["O", "18h", 0.1572, 0.8428, 0.5782]], "relaxed_in": "r²SCAN", "starting_structure": "a calculated one from the Materials Cloud three-dimensional crystals database, as copied in the data set Massive Atomic Diversity"}, "ground_state": {"method": "r²SCAN", "program": "dft", "energy_above_hull_meV_per_atom": 0, "magnetic_order": "none"}, "run_times": {"this_property": ["r²SCAN single point with electric field gradients (13 atoms, 196 k-points): 9 s on 4 vCPUs (AMD EPYC)."]}}